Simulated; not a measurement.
{"formula": "C18H26", "space_group": "P-1", "property": "effective masses", "method": {"name": "r²SCAN+rVV10 without spin–orbit coupling or phonons, as the bare bands' conductivity masses, averaged over each edge's carriers at 300 K", "program": "The DFT code and BoltzTraP2 26.3.1", "known_error": "We have no test on crystals of molecules, whose masses depend strongly on the functional, and whose real carriers often hop as small polarons."}, "notes": ["A carrier's mass is the harmonic mean over directions.", "The distance to the next band is the least at one k-point, among the states within 0.1 eV of the edge.", "Coordinates of k are in the reciprocal axes of the conventional cell.", "The remaining notes are on the crystal's structure and ground state.", "In a crystal of molecules, the gap in r²SCAN+rVV10 was typically 35 to 45% narrower than by G₀W₀ in our tests."], "structure": {"cell": {"a": 6.779, "b": 7.412, "c": 8.256, "alpha": 64.69, "beta": 68.41, "gamma": 69.19}, "sites": [["C", "2i", -0.0105, 0.2653, 0.0058], ["C", "2i", -0.0009, 0.1107, 0.9234], ["C", "2i", 0.1075, 0.7729, 0.3523], ["C", "2i", 0.1323, 0.1776, 0.6025], ["C", "2i", 0.1891, 0.8075, 0.1681], ["C", "2i", 0.1948, 0.1094, 0.7596], ["C", "2i", 0.229, 0.6892, 0.4971], ["C", "2i", 0.2721, 0.2128, 0.4092], ["C", "2i", 0.4229, 0.7474, 0.0715], ["H", "2i", -0.0053, 0.4156, 0.898], ["H", "2i", 0.1267, 0.216, 0.066], ["H", "2i", 0.1608, 0.7183, 0.8852], ["H", "2i", 0.1684, 0.7866, 0.5826], ["H", "2i", 0.2069, 0.5355, 0.5911], ["H", "2i", 0.2278, 0.374, 0.3229], ["H", "2i", 0.2503, 0.1215, 0.3447], ["H", "2i", 0.3612, 0.0654, 0.7689], ["H", "2i", 0.4035, 0.6795, 0.4375], ["H", "2i", 0.4447, 0.1743, 0.4043], ["H", "2i", 0.4413, 0.6709, 0.9773], ["H", "2i", 0.4994, 0.8769, -0.014], ["H", "2i", 0.5198, 0.6418, 0.1704]], "relaxed_in": "r²SCAN+rVV10", "starting_structure": "a measured one from the Crystallography Open Database"}, "values": {"electron_mass_mₑ": 2.0, "electron_masses_by_direction_mₑ": {"at 14° from the normal to the ab plane": 0.92, "at 14° from the normal to the bc plane": 3.5, "at 17° from b": 7.6}, "electron_density_of_states_mass_mₑ": 2.7, "effective_density_of_conduction_states_at_300_K_per_cm3": 1.1e+20, "conduction_bottom_at": "zone-boundary point k = (0, 0, 0.5)", "distance_to_the_next_conduction_band_eV": 0.7, "hole_mass_mₑ": 2.6, "hole_masses_by_direction_mₑ": {"at 17° from the normal to the ab plane": 1.6, "at 21° from [1−1−1]": 2.3, "at 9° from a": 10}, "hole_density_of_states_mass_mₑ": 3.1, "effective_density_of_valence_states_at_300_K_per_cm3": 1.4e+20, "valence_top_at": "zone-boundary point k = (0.5, 0, 0.5)", "distance_to_the_next_valence_band_eV": 0.52}, "ground_state": {"method": "r²SCAN+rVV10", "program": "dft", "energy_above_hull_meV_per_atom": 113, "magnetic_order": "none"}, "notes_on_the_results": {"notes": ["The remaining notes are on the crystal's structure and ground state.", "Its volume ends 7% smaller than in the measured structure from which it began. The calculation leaves out thermal and zero-point expansion."]}, "run_times": {"this_property": ["r²SCAN+rVV10 single point with band energies, 5 runs (44 atoms, 36 k-points): from 11 s (bands at 88 k-points) to 17 s (bands at 320 k-points) on 16 vCPUs (AMD EPYC), summing to 72 s.", "BoltzTraP2, band interpolation and Boltzmann transport (44 atoms, 4 bands, 604 irreducible k-points): 5 s on 4 vCPUs (AMD EPYC).", "Together these used 20 vCPU-minutes."]}}